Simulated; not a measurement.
{"formula": "ScP2Se6", "space_group": "R3", "property": "plasma frequency and Fermi velocity", "method": {"name": "r²SCAN+rVV10", "program": "The DFT code and BoltzTraP2 26.3.1", "known_error": "In our tests on 28 metals, its plasma frequencies missed the measured ones by 13% in the median and were mostly too high, most of all in the magnets Fe and FeSn, at 1.7 and 2.6 times the measured."}, "notes": ["BoltzTraP2 interpolated the bands from 455 irreducible k-points. The sums over the Fermi surface are at 300 K, without spin–orbit coupling. The plasma frequency is Drude's, unscreened. All electrons are taken to have one mean free path λ, which isn't calculated. Correlations that make electrons heavier are left out.", "These are the figures of the magnetic order that is given, and can change much with that order."], "caution": "The crystal's structure or ground state is in some doubt; see the notes after the results.", "values": {"plasma_frequency_eV": 0.83, "rms_fermi_velocity_1e5_m_per_s": 1.01, "resistivity_times_mean_free_path_1e-16_ohm_m2": 80.0, "lowest_plasma_frequency_eV": 0.51, "highest_plasma_frequency_eV": 0.95, "resistivity_times_mean_free_path_along_best_axis_1e-16_ohm_m2": 62.3, "resistivity_times_mean_free_path_along_worst_axis_1e-16_ohm_m2": 185, "spin_polarisation_of_current_percent": -94}, "structure": {"cell": {"a": 6.343, "c": 20.06}, "sites": [["Sc", "3a", 0, 0, 0], ["P", "3a", 0, 0, 0.2769], ["P", "3a", 0, 0, 0.3892], ["Se", "9b", 0.0017, 0.3409, 0.7531], ["Se", "9b", 0.0037, 0.6583, 0.58]], "relaxed_in": "r²SCAN+rVV10", "starting_structure": "a calculated one from the Alexandria database"}, "ground_state": {"method": "r²SCAN+rVV10", "program": "dft", "energy_above_hull_meV_per_atom": 45, "magnetic_order": "ferromagnetic", "kind_of_order_is_decided_in_this_method": false}, "notes_on_the_results": {"notes": ["The plasma frequency is 0.95 eV in the ab plane and 0.51 along c, with a root mean square of 0.83.", "The resistivity times λ is 62.3 × 10⁻¹⁶ Ω m² in the ab plane and 185 along c, with a harmonic mean of 80.0.", "The mean plasma frequency is 0.14 eV for the majority spin and 0.82 eV for the minority spin, which add in squares. In these sums the two spins have 0.03 and 0.64 states per eV and atom, with root-mean-square velocities of 0.75 and 1.02 × 10⁵ m/s. With one relaxation time, the current's spin polarisation is 94%, in favour of the minority spin.", "The remaining notes are on the crystal's structure and ground state.", "The magnetic order is undecided, since the lowest states are too close to rank with confidence. DFT often gives a metal weak moments that the real one lacks, so this one's may not be real."]}, "run_times": {"this_property": ["r²SCAN+rVV10 single point with band energies, 5 runs (9 atoms, 432 k-points, spin-polarised): from 28 s (bands at 70 k-points) to 58 s (bands at 455 k-points) on 16 vCPUs (AMD EPYC), summing to 3.6 min.", "BoltzTraP2, band interpolation and Boltzmann transport, 3 runs (9 atoms, 8 bands): from 2 s (70 irreducible k-points) to 4 s (455 irreducible k-points) on 4 vCPUs (Intel Xeon), summing to 8 s.", "Together these used 59 vCPU-minutes."]}}